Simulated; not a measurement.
{"material": "amorphous SiO₂/largely crystalline HfO₂ with an oxide layer of 75% Lu and 25% Ge", "family": "dipole layers between amorphous silica and largely crystalline hafnia", "design": {"dopant": "Ge", "codopant": "Lu", "share": 75}, "added_cations_1e14_per_cm2": {"Ge": 1.81, "Lu": 5.44}, "method": "Learned potentials made this structure. NEP89 quenched the two films, and PET-MAD relaxed them, and then, with every mass set to 25 u, melted the middle of the stack at 5000 K, held it at 3200 K for 4.5 ps, cooled it to 1400 K in 9 ps and then to 100 K, and relaxed it. r²SCAN at 500 eV (PAW, Γ point, dipole correction) then relaxed it for up to 12 steps, towards 0.12 eV/Å. Atoms tagged 0 stayed where the potentials put them, and those tagged 2 moved as one body. The undoped stacks' and crystalline oxides' values were calculated beforehand in the DFT code, with the same PAW files. A threshold shift is the vacuum step of a blank, which is the same stack with a layer of HfO₂, less this stack's.", "check_against_measurements": "This method missed its check: for six elements, differences between mean shifts were 0.32 V off, where 0.25 was allowed and predicting no change gives 0.44. That supports a large change's direction, and not its size. The other quantities are unchecked. No measured shift was compared for Ge. No measured shift was compared for Lu.", "limits": "There is no silicon channel, gate metal or fixed charge, and the layer was put at the interface by hand. The potentials have no explicit long-range electrostatics. PET-MAD's energies favour large dipoles more than r²SCAN's do, so it probably exaggerates differences between layers. The slab's free faces can set its gap. The melt's height is fixed by an assumed volume for each oxide, which the added thickness mostly repeats.", "note": "This is one small glass. Its step scatters from glass to glass by 0.6 to 1.2 V, depending on the layer, so only the mean of many is a prediction. A state's shares are as the DFT code divides it among the atoms, and another division would give other shares.", "zero_of_the_shifts": "The blank only adds HfO₂ to HfO₂, which should shift nothing, yet its vacuum step lies 0.26 ± 0.05 V from that of the stack with no layer, for an unknown cause. So the zero of these shifts is unsure by about that much, and those from the blank were mostly more negative than the measured ones. This layer's mean shift is negative from the blank and positive from the stack with no layer, so the calculation doesn't show which way it moves a threshold.", "threshold_shift_of_all_cells_V": {"mean": -0.256, "standard_error": 0.082, "cells": 127, "mean_from_the_stack_with_no_layer": 0.015}, "r2SCAN": {"vacuum_step_hafnia_less_silica_eV": -1.269, "slab_gap_eV": 3.79, "highest_filled_state_shares": {"O": 0.85, "Si": 0.0, "Hf": 0.01, "Lu": 0.14, "Ge": 0.0}, "lowest_empty_state_shares": {"O": 0.39, "Si": 0.0, "Hf": 0.61, "Lu": 0.0, "Ge": 0.0}, "threshold_shift_V": 0.215, "largest_force_left_eV_per_angstrom": 0.077, "dopants": {"Ge": {"effective_coordination_number": 3.94, "oxygen_bond_angstrom": 1.76, "share_of_its_oxygens_on_Si": 0.25, "share_of_its_oxygens_on_Hf": 0.5}, "Lu": {"effective_coordination_number": 5.01, "oxygen_bond_angstrom": 2.198, "share_of_its_oxygens_on_Si": 0.42, "share_of_its_oxygens_on_Hf": 0.5}}, "Si_O_Si_bridges": 45, "oxygens_on_one_Si": 7, "O_O_bonds": 0}, "structure_from_the_learned_potentials": {"cell_angstrom": [10.5, 10.5, 29.0], "elements": "O Si O O O Si Si Si Si O O Si O O Si O O Si O O O Si O O O O O Si Si Si O O O O O Si O Si O Si O O O Si Si O O O Si Si O O Si O Si O O O O O O Si O O Si O O O O O O Si Hf O O Hf O Hf O Hf O O Hf O Hf O O O O O Hf Hf Hf O O Hf O O O Hf O Hf O Hf O O O O Hf Hf Hf Hf O Hf O O O Hf O O O O O Hf O Hf O O O O Hf O O O O Hf O O O O O Hf O O Lu O O Lu Ge O O O O O Lu O O Lu Lu O Lu Ge O O O", "tags": "000101101000011110101101111000110100010111000001100111101000011001010111222211211122221111112221221122221111221112222112212122111112211121222211111111111111111111111", "positions_angstrom": [[9.705, 2.914, 5.252], [5.353, 4.503, 6.663], [2.316, 9.972, 5.777], [6.04, 3.556, 10.565], [0.91, 6.389, 7.593], [8.844, 6.0, 12.261], [5.572, 8.989, 10.923], [0.956, 6.766, 5.993], [1.354, 6.845, 13.184], [6.154, 0.969, 7.858], [7.594, 1.298, 5.69], [10.492, 2.656, 8.402], [0.578, 3.699, 7.307], [6.731, 8.522, 9.87], [4.626, 2.66, 10.86], [1.914, 8.301, 12.398], [1.713, 7.452, 9.874], [9.18, 1.547, 6.029], [5.334, 10.424, 10.233], [6.654, 5.392, 6.284], [0.862, 3.695, 11.697], [2.491, 8.473, 10.864], [1.204, 1.643, 8.78], [2.149, 9.951, 10.212], [8.21, 8.206, 14.117], [5.15, 1.989, 12.242], [8.744, 4.46, 11.618], [7.882, 5.614, 7.289], [3.874, 9.891, 6.313], [2.011, 6.292, 8.778], [10.319, 6.327, 12.754], [6.344, 6.064, 10.026], [5.508, 2.968, 6.146], [2.219, 5.939, 11.947], [10.183, 0.298, 5.679], [0.75, 9.684, 6.242], [4.953, 0.424, 5.611], [7.509, 7.158, 9.64], [9.308, 1.839, 7.627], [2.128, 4.577, 11.153], [10.132, 0.07, 10.236], [3.428, 3.625, 11.316], [0.666, 5.363, 5.17], [6.073, 1.426, 6.293], [3.725, 6.947, 6.476], [9.153, 5.271, 6.444], [5.13, 4.514, 8.284], [2.029, 4.874, 9.54], [9.87, 3.365, 11.211], [10.303, 4.247, 5.986], [4.221, 5.457, 6.018], [9.866, 3.425, 9.623], [0.959, 0.062, 9.265], [8.434, 10.154, 12.289], [6.306, 4.615, 9.358], [3.804, 10.355, 7.878], [9.199, 2.017, 11.765], [2.442, 7.147, 5.54], [4.506, 8.368, 6.238], [0.769, 9.697, 7.876], [0.193, 8.203, 5.776], [7.474, 9.382, 13.339], [4.521, 7.7, 15.034], [7.91, 7.113, 7.94], [4.909, 0.551, 8.827], [2.103, 5.761, 14.281], [7.689, 4.542, 8.51], [4.27, 1.936, 9.473], [3.37, 6.848, 8.072], [4.118, 8.266, 10.89], [8.543, 6.932, 10.912], [9.759, 0.45, 11.804], [0.914, 6.63, 23.391], [0.905, 2.628, 21.823], [0.913, 5.153, 22.007], [4.412, 1.376, 23.404], [9.409, 1.374, 19.378], [2.431, 10.104, 18.17], [2.663, 5.48, 23.823], [0.825, 2.316, 19.594], [7.946, 4.079, 18.167], [6.203, 9.111, 20.202], [6.161, 4.04, 22.297], [6.163, 0.228, 23.83], [0.91, 1.373, 23.403], [7.909, 10.407, 22.009], [3.56, 0.214, 13.93], [2.643, 8.746, 19.994], [1.215, 6.156, 18.777], [7.599, 2.779, 14.554], [5.986, 5.042, 18.337], [4.522, 2.327, 19.757], [7.912, 6.629, 23.394], [4.408, 7.877, 21.816], [0.912, 10.408, 22.002], [9.822, 5.135, 18.48], [2.66, 2.67, 23.778], [7.907, 2.63, 21.818], [0.926, 1.026, 18.016], [9.622, 0.097, 17.579], [6.164, 7.919, 23.771], [7.911, 1.378, 23.402], [4.412, 10.404, 22.015], [2.662, 4.038, 22.302], [7.808, 5.576, 13.492], [5.064, 4.064, 13.89], [2.913, 1.153, 19.5], [8.055, 1.263, 16.882], [6.161, 9.291, 22.299], [9.661, 9.294, 22.288], [4.1, 2.109, 14.08], [2.668, 4.772, 18.409], [5.291, 1.548, 15.675], [4.412, 6.624, 23.398], [2.655, 7.922, 23.769], [9.654, 2.674, 23.78], [7.907, 7.879, 21.809], [0.684, 7.852, 19.72], [9.381, 6.686, 19.657], [9.663, 5.484, 23.821], [4.411, 5.153, 22.008], [6.168, 5.229, 16.375], [9.662, 7.925, 23.759], [4.635, 8.015, 19.507], [4.408, 2.626, 21.818], [2.66, 9.29, 22.294], [0.816, 7.852, 14.486], [2.6, 3.697, 20.156], [4.11, 6.174, 18.732], [6.162, 3.935, 20.18], [7.943, 8.198, 19.569], [9.663, 0.23, 23.819], [6.162, 5.478, 23.822], [9.67, 9.167, 20.229], [6.494, 6.848, 19.061], [7.846, 2.582, 19.675], [2.657, 0.228, 23.822], [8.459, 8.941, 17.768], [7.911, 5.157, 22.006], [0.914, 7.879, 21.805], [6.158, 2.67, 23.773], [9.66, 4.042, 22.302], [4.452, 3.603, 18.214], [10.181, 10.076, 15.759], [4.582, 9.63, 15.59], [9.245, 6.146, 16.818], [4.36, 9.206, 17.969], [8.238, 4.709, 15.567], [1.519, 4.295, 15.12], [10.327, 4.155, 15.301], [9.699, 3.809, 20.175], [0.472, 0.368, 12.795], [6.243, 1.433, 19.459], [6.837, 10.379, 14.52], [9.566, 8.023, 15.692], [2.621, 10.137, 16.235], [0.74, 8.957, 18.079], [6.79, 3.656, 12.792], [4.358, 5.7, 15.147], [0.82, 3.71, 18.164], [1.483, 9.916, 14.33], [7.052, 1.388, 15.482], [6.164, 8.962, 12.427], [2.341, 2.88, 14.478], [2.72, 4.726, 16.408]]}, "structure_after_r2SCAN": {"cell_angstrom": [10.5, 10.5, 29.0], "elements": "O Si O O O Si Si Si Si O O Si O O Si O O Si O O O Si O O O O O Si Si Si O O O O O Si O Si O Si O O O Si Si O O O Si Si O O Si O Si O O O O O O Si O O Si O O O O O O Si Hf O O Hf O Hf O Hf O O Hf O Hf O O O O O Hf Hf Hf O O Hf O O O Hf O Hf O Hf O O O O Hf Hf Hf Hf O Hf O O O Hf O O O O O Hf O Hf O O O O Hf O O O O Hf O O O O O Hf O O Lu O O Lu Ge O O O O O Lu O O Lu Lu O Lu Ge O O O", "tags": "000101101000011110101101111000110100010111000001100111101000011001010111222211211122221111112221221122221111221112222112212122111112211121222211111111111111111111111", "positions_angstrom": [[9.705, 2.914, 5.252], [5.353, 4.503, 6.663], [2.316, 9.972, 5.777], [6.057, 3.566, 10.513], [0.91, 6.389, 7.593], [8.871, 6.109, 12.211], [5.556, 8.996, 10.87], [0.956, 6.766, 5.993], [1.396, 6.902, 13.113], [6.154, 0.969, 7.858], [7.594, 1.298, 5.69], [10.492, 2.656, 8.402], [0.578, 3.699, 7.307], [6.686, 8.549, 9.782], [4.654, 2.665, 10.809], [1.952, 8.348, 12.325], [1.682, 7.469, 9.839], [9.18, 1.547, 6.029], [5.314, 10.452, 10.243], [6.654, 5.392, 6.284], [0.881, 3.755, 11.687], [2.501, 8.492, 10.79], [1.204, 1.643, 8.78], [2.149, 9.973, 10.17], [8.314, 8.234, 13.869], [5.236, 1.981, 12.152], [8.789, 4.576, 11.531], [7.882, 5.614, 7.289], [3.874, 9.891, 6.313], [2.011, 6.292, 8.778], [10.368, 6.401, 12.654], [6.358, 6.088, 10.02], [5.508, 2.968, 6.146], [2.294, 5.985, 11.879], [10.183, 0.298, 5.679], [0.75, 9.684, 6.242], [4.953, 0.424, 5.611], [7.503, 7.201, 9.61], [9.308, 1.839, 7.627], [2.17, 4.596, 11.135], [10.086, 0.105, 10.152], [3.451, 3.614, 11.297], [0.666, 5.363, 5.17], [6.073, 1.426, 6.293], [3.725, 6.947, 6.476], [9.153, 5.271, 6.444], [5.13, 4.514, 8.284], [2.053, 4.871, 9.522], [9.894, 3.452, 11.176], [10.303, 4.247, 5.986], [4.221, 5.457, 6.018], [9.894, 3.485, 9.589], [0.948, 0.073, 9.245], [8.374, 10.276, 12.153], [6.31, 4.646, 9.342], [3.804, 10.355, 7.878], [9.191, 2.112, 11.703], [2.442, 7.147, 5.54], [4.506, 8.368, 6.238], [0.769, 9.697, 7.876], [0.193, 8.203, 5.776], [7.501, 9.426, 13.205], [4.517, 7.757, 14.788], [7.91, 7.113, 7.94], [4.909, 0.551, 8.827], [2.106, 5.8, 14.191], [7.689, 4.542, 8.51], [4.267, 1.952, 9.428], [3.37, 6.848, 8.072], [4.12, 8.252, 10.795], [8.544, 7.04, 10.872], [9.724, 0.537, 11.7], [1.073, 6.821, 23.072], [1.064, 2.819, 21.504], [1.073, 5.344, 21.688], [4.571, 1.567, 23.084], [9.581, 1.552, 19.128], [2.573, 10.262, 17.897], [2.822, 5.671, 23.504], [0.987, 2.468, 19.306], [8.088, 4.227, 17.833], [6.362, 9.293, 19.888], [6.32, 4.231, 21.978], [6.323, 0.419, 23.51], [1.069, 1.564, 23.084], [8.069, 10.598, 21.69], [3.66, 0.268, 13.689], [2.795, 8.922, 19.693], [1.364, 6.326, 18.456], [7.679, 2.799, 14.409], [6.112, 5.219, 18.068], [4.673, 2.498, 19.458], [8.071, 6.82, 23.075], [4.567, 8.068, 21.496], [1.071, 10.599, 21.682], [9.994, 5.294, 18.206], [2.82, 2.861, 23.458], [8.066, 2.821, 21.498], [1.072, 1.174, 17.742], [9.772, 0.232, 17.356], [6.323, 8.11, 23.452], [8.07, 1.569, 23.082], [4.572, 10.596, 21.695], [2.821, 4.229, 21.982], [7.84, 5.63, 13.416], [5.114, 4.097, 13.701], [3.058, 1.34, 19.211], [8.122, 1.365, 16.761], [6.32, 9.482, 21.98], [9.82, 9.485, 21.968], [4.153, 2.154, 13.935], [2.821, 4.935, 18.138], [5.362, 1.61, 15.516], [4.571, 6.815, 23.079], [2.814, 8.113, 23.449], [9.813, 2.865, 23.46], [8.066, 8.07, 21.489], [0.833, 8.011, 19.412], [9.545, 6.85, 19.374], [9.822, 5.676, 23.502], [4.57, 5.344, 21.689], [6.256, 5.379, 16.118], [9.821, 8.116, 23.439], [4.796, 8.183, 19.212], [4.567, 2.817, 21.499], [2.819, 9.482, 21.974], [0.888, 7.927, 14.395], [2.772, 3.879, 19.87], [4.256, 6.351, 18.424], [6.336, 4.112, 19.872], [8.09, 8.342, 19.284], [9.822, 0.421, 23.5], [6.321, 5.669, 23.503], [9.822, 9.354, 19.898], [6.628, 7.024, 18.781], [7.996, 2.737, 19.342], [2.816, 0.419, 23.503], [8.608, 9.045, 17.48], [8.07, 5.348, 21.687], [1.073, 8.07, 21.486], [6.318, 2.862, 23.453], [9.819, 4.233, 21.983], [4.61, 3.781, 17.937], [10.262, 10.236, 15.528], [4.689, 9.672, 15.352], [9.35, 6.272, 16.558], [4.512, 9.351, 17.669], [8.316, 4.752, 15.447], [1.577, 4.281, 14.957], [10.396, 4.138, 15.198], [9.824, 3.997, 19.869], [0.467, 0.426, 12.642], [6.384, 1.6, 19.193], [6.925, 10.369, 14.463], [9.609, 8.167, 15.523], [2.734, 10.262, 15.98], [0.885, 9.11, 17.781], [6.874, 3.692, 12.666], [4.43, 5.749, 14.91], [0.985, 3.862, 17.904], [1.573, 9.988, 14.119], [7.12, 1.435, 15.356], [6.167, 8.968, 12.362], [2.353, 2.876, 14.265], [2.866, 4.687, 16.172]]}, "run_times": ["melt and quench of 2 cells with the learned potential PET-MAD, 64 runs (165 atoms): 2,014 to 6,081 s each on 4 vCPUs (AMD EPYC, Intel Xeon).", "r²SCAN relaxation, 128 runs (165 atoms): 111 to 1,196 s each on 16 vCPUs (AMD EPYC, Intel Xeon).", "HSE06 single point, 4 runs (165 atoms): 721 to 975 s each on 16 vCPUs (AMD EPYC, Intel Xeon)."]}